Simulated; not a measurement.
{"formula": "FeB", "space_group": "Cmcm", "property": "vacancy", "of": {"defect": "B vacancy", "charge": 0}, "method": {"name": "r²SCAN supercell, relaxed in a fixed cell", "program": "dft", "known_error": "In 25 pure metals the vacancy's energy was 0.3 eV from the measured one on average and up to 1.1 eV off; no alloy or metallic compound was checked, and of magnetic compounds only two oxides, whose O vacancies were 0.3 and 0.9 eV too high."}, "notes": ["It is in a ferromagnetic supercell of 96 atoms that repeats every 9.6 Å.", "In the compound the chemical potential of B is at most its element's, and wherever it is lower, the vacancy costs less by as much.", "The remaining notes are on the crystal's structure and ground state.", "r²SCAN can give a metal moments that are too large, or that the real one lacks, and can choose the wrong order."], "structure": {"cell": {"a": 2.905, "b": 7.593, "c": 2.922}, "sites": [["Fe", "4c", 0, 0.1457, 0.25], ["B", "4c", 0, 0.4336, 0.25]], "relaxed_in": "r²SCAN", "starting_structure": "a calculated one from the Materials Project"}, "values": {"formation_energy_with_its_atom_put_in_its_element_eV": 0.74, "the_same_with_no_atom_moved_eV": 0.83, "element_as": "α-rhombohedral B (space group R-3m)", "change_of_net_moment_muB": 1.4}, "ground_state": {"method": "r²SCAN", "program": "dft", "energy_above_hull_meV_per_atom": 0, "magnetic_order": "ferromagnetic"}, "notes_on_the_results": {"notes": ["Relaxing moves the nearest atoms: 2 B by 0.06 Å inwards on average.", "A learned potential (PET-OMat) gave DFT its first guess, and found no other low minimum by pushing the atoms around this vacancy."]}, "run_times": {"this_property": ["The learned potential PET-OMat, relaxations of a supercell with a vacancy (95 atoms, 1 defect position): 27 s on 16 vCPUs (AMD EPYC).", "r²SCAN relaxation in a fixed cell, 2 runs (3×3×3 k-mesh, spin-polarised): 1.8 min (95 atoms, 4 steps) and 2.0 min (96 atoms, 5 steps) on 16 vCPUs (AMD EPYC).", "r²SCAN single point, 3 runs (spin-polarised): from 26 s (4 atoms, 4,608 k-points) to 8.4 min (95 atoms, 192 k-points) on 16 vCPUs (AMD EPYC), summing to 10 min.", "r²SCAN single point (4 atoms, 648 k-points, spin-polarised): 6 s on 4 vCPUs (AMD EPYC).", "Together these used 3.8 vCPU-hours.", "Its runs, timed or not, include those on the perfect crystal, but not any shared ones behind its element's energy."]}}